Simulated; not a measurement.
{"formula": "Sr5Ti2N6", "space_group": "C2/c", "property": "point defect", "of": {"defect": "Co on Ti's site"}, "method": {"name": "HSE06 supercell at one k-point, with the atoms held where r²SCAN left them after a search in PBEsol, and corrected for its size", "program": "VASP 6.6.1, with our DFT code for the band gap and the permittivities, and pydefect 0.10.1 for the correction", "known_error": "Twelve levels of V to Ni in five semiconductors, none an oxide or halide, lay 0.2 eV too near the valence band on average and up to 0.75."}, "notes": ["Charges from +3 to −3 were calculated, in a supercell of 78 atoms whose images lie 10.6 Å apart. There, at one mean-value k-point, away from Γ, VASP relaxed 41 defect structures with PBEsol, and then, with r²SCAN, the best at each charge that the defect held. A relaxation stops, often at its first step in the second functional, once it is predicted to gain under 4 meV more in the first or 8 meV in the second, and that gain is counted. One that runs out of steps may have up to 50 meV left. The size correction (after Kumagai and Oba) uses a static permittivity of 15.0 to 19.2 by axis.", "Only the nearest neighbours are listed, so longer bonds may be left out.", "The remaining notes are on the crystal's structure and ground state.", "The gap in r²SCAN is typically 20 to 30% too narrow, by our tests."], "caution": "Some of these results are doubtful; see the notes after them.", "structure": {"cell": {"a": 10.581, "b": 6.826, "c": 13.593, "beta": 101.83}, "sites": [["Sr", "4e", 0, 0.1426, 0.25], ["Sr", "8f", 0.0402, 0.2371, 0.0012], ["Sr", "8f", 0.1559, 0.3812, 0.7213], ["Ti", "8f", 0.224, 0.3905, 0.4285], ["N", "8f", 0.0555, 0.4847, 0.3761], ["N", "8f", 0.1479, 0.0261, 0.6444], ["N", "8f", 0.2121, 0.1044, 0.4266]], "relaxed_in": "r²SCAN", "starting_structure": "a calculated one from the Materials Project"}, "values": {"host_band_gap_eV": 2.59, "stable_charges": [2, 1, 0, -1, -2], "transition_levels": [{"charges": "+2/+1", "above_valence_band_eV": 0.12, "below_conduction_band_eV": 2.47}, {"charges": "+1/0", "above_valence_band_eV": 0.55, "below_conduction_band_eV": 2.04}, {"charges": "0/-1", "above_valence_band_eV": 1.12, "below_conduction_band_eV": 1.47}, {"charges": "-1/-2", "above_valence_band_eV": 2.09, "below_conduction_band_eV": 0.5}]}, "ground_state": {"method": "r²SCAN", "program": "our DFT code", "energy_above_hull_meV_per_atom": 35, "magnetic_order": "none"}, "notes_on_the_results": {"notes": ["VASP then ran HSE06 on six of the defect's structures and on the perfect cell, with the atoms held. Those are the states that were stable in r²SCAN or might become so, with any other spin that lay lowest in PBEsol but that neither of the two could hold, and the hybrid hasn't tested any other charge. The valence-band top is the perfect cell's highest level, moved by r²SCAN's step from its k-point to the true top, and the gap of 2.6 eV is HSE06's by our DFT code.", "As the Fermi level rises through the gap, the defect's charge goes from +2 to +1, then 0, then −1, then −2. (+2/+1) lies 0.12 eV above the valence-band top and 2.47 eV below the conduction-band bottom. (+1/0) lies 0.55 eV above the valence-band top and 2.04 eV below the conduction-band bottom. (0/−1) lies 1.12 eV above the valence-band top and 1.47 eV below the conduction-band bottom. (−1/−2) lies 2.09 eV above the valence-band top and 0.50 eV below the conduction-band bottom.", "Counting from the valence-band top, the study from r²SCAN's energies, in the same gap, has (+2/+1) at 0.46 eV; (+1/0) at 0.90 eV; (0/−1) at 1.55 eV; (−1/−2) at 2.21 eV.", "At a charge of −1, with four unpaired electrons and 76% of the atoms' spin on one Co, it has 4 N at 1.85 to 2.14 Å, where Ti had 4 N at 1.89 to 1.96 Å. At a charge of −2, with three unpaired electrons and 85% of the atoms' spin on one Co, it has 3 N at 1.86 to 2.03 Å, where Ti had 4 N at 1.89 to 1.96 Å (of which 1 N is now 3.26 Å away), and lies 0.4 Å off the site, and one N atom has moved 1.0 Å away from the defect's site. At a charge of 0, with three unpaired electrons and 77% of the atoms' spin on one Co, it has 3 N at 1.76 Å, where Ti had 4 N at 1.89 to 1.96 Å (of which 1 N is now 3.30 Å away), and lies 0.4 Å off the site, and one N atom has moved 1.0 Å away from the defect's site. At a charge of +1, it has 4 N at 1.73 to 1.88 Å, where Ti had 4 N at 1.89 to 1.96 Å. At a charge of +2, with one unpaired electron and 67% of the atoms' spin on one Co, it has 4 N at 1.70 to 1.84 Å, where Ti had 4 N at 1.89 to 1.96 Å.", "In HSE06 some of the charge is in a band at a charge of +3, so that state is left out.", "Where Co has a partly filled d or f shell, its levels are less sure, since its structures and spins come from semilocal functionals, and a hybrid too can misplace such a shell. That near the valence-band top, and at so high a charge, (+2/+1) may not lie in the gap at all, given the error of the correction for the cell's size.", "In r²SCAN another spin lay about as low at a charge of +1 and 0. The hybrid may not have been run with that spin, so such a charge may be more stable than it seems here.", "HSE06 often makes so wide a gap too narrow, by a few tenths of an eV or, in the widest, by over 2 eV, so levels may lie further from one edge or both than is given, and one just inside the true gap may be missed.", "The remaining notes are on the crystal's structure and ground state.", "The crystal lies 35 meV per atom above another structure of this formula, one built by analogy with a form of Ba₅Ti₂N₆, in space group P-1."]}, "run_times": {"this_property": ["Our DFT code, r²SCAN single point (26 atoms, 24 k-points): 22 s on 4 vCPUs (Intel Xeon).", "Our DFT code, HSE06 single point with band energies (26 atoms, 30 k-points, bands at 1 k-point): 3.3 min on 32 vCPUs (Intel Xeon).", "Our DFT code, r²SCAN single point with band energies (26 atoms, 42 k-points, bands at 4 k-points): 16 s on 16 vCPUs (Intel Xeon).", "Our DFT code, r²SCAN DFPT Γ-point phonons, permittivity and Born charges with their ground state (26 atoms, 32 k-points, further k-points of its own for the field's response): 3.8 min on 16 vCPUs (Intel Xeon).", "pydefect, finite-size charge corrections, 52 runs: 1 to 4 s each on 4 vCPUs, summing to 2.1 min.", "Its runs, timed or not, include those on the perfect crystal, and the semilocal search for the defect's structures."]}}